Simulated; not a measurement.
{"formula": "Pr4Si2O7Se3", "space_group": "I4_1/amd", "property": "band gap under pressure", "method": {"name": "r²SCAN, from cells of slightly less and more volume with the shape and atoms relaxed, at 0 K", "program": "our DFT code", "known_error": "In our tests of r²SCAN on nine mostly stiff crystals without moments, the gap's dE/d ln V was on average 1.0 eV from the measured one and its dE/dP 7 meV per GPa, though a soft crystal's error per GPa can be many times that; none of those tests used our PAW files with 4f in the core."}, "notes": ["With 4f held in the core, the band edges are those of the other electrons, and the real crystal may have a 4f level between them.", "The remaining notes are on the crystal's structure and ground state.", "Pr is calculated as trivalent, with its 4f electrons held in the core, so their moment and levels are left out. Its PAW file is pslibrary's, regenerated with an added f projector that was set by agreement with VASP.", "Pr's filled 4f level can really lie above the anions' bands, and narrow the gap greatly.", "The gap in r²SCAN is usually too narrow, unless a real 4f level lies inside it."], "caution": "Some of these results are doubtful; see the notes after them.", "structure": {"origin_choice": 2, "cell": {"a": 12.203, "c": 14.601}, "sites": [["Pr", "16g", 0.1722, 0.4222, 0.875], ["Pr", "16h", 0, 0.0097, 0.3343], ["Si", "16h", 0, 0.1261, 0.094], ["O", "8e", 0, 0.25, 0.1385], ["O", "16h", 0, 0.0256, 0.1695], ["O", "32i", 0.1168, 0.1094, 0.0416], ["Se", "4a", 0, 0.75, 0.125], ["Se", "4b", 0, 0.25, 0.375], ["Se", "16f", 0.3532, 0, 0]], "relaxed_in": "r²SCAN", "starting_structure": "a calculated one from the Materials Project"}, "values": {"gap_slope_with_pressure_meV_per_GPa": 9.3, "gap_slope_with_log_volume_eV": -1.03, "least_direct_gap_slope_with_log_volume_eV": -0.48, "hydrostatic_bulk_modulus_GPa": 111}, "ground_state": {"method": "r²SCAN", "program": "our DFT code", "energy_above_hull_meV_per_atom": 0, "band_gap_eV": 2.84, "magnetic_order_without_4f_moments": "none"}, "notes_on_the_results": {"notes": ["With 2% less and more volume (steps of 0.02 in ln V), and the shape and atoms relaxed, the pressure changes by +2.32 and −2.12 GPa, which is a bulk modulus of 111 GPa. Each 1% of volume changes a by 0.32% and c by 0.36%.", "The r²SCAN gap changes by +19 meV when squeezed and by −22 meV when stretched, so dE/d ln V is −1.03 eV and dE/dP is 9.3 meV per GPa.", "The least direct gap changes by +8 meV when squeezed and by −11 meV when stretched, so its dE/d ln V is −0.48 eV and its dE/dP is 4.3 meV per GPa.", "A slope of under 1 eV in the volume is within the method's error, so even its sign is unsure."]}, "run_times": {"this_property": ["Our DFT code, r²SCAN relaxation in a fixed cell, 5 runs (64 atoms, 45 k-points): from 27 s (1 step) to 2.3 min (5 steps) on 16 vCPUs (Intel Xeon), summing to 5.2 min.", "Our DFT code, r²SCAN single point with band energies, 3 runs (64 atoms, 2×2×2 k-mesh, bands at 11 k-points): 22 to 26 s each on 16 vCPUs (Intel Xeon), summing to 71 s.", "Together these used 1.7 vCPU-hours."]}}